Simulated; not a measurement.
{"film": "amorphous In–Ga–Zn oxide (In:Ga:Zn = 1:3:6)", "defect": "an added water molecule", "series": "Water molecules in amorphous In–Ga–Zn oxide (In:Ga:Zn = 1:3:6), from site to site", "method": "Plane-wave PAW DFT in our DFT code, at the one k-point (¼, ¼, ¼) and at the film's own fixed lattice. r²SCAN found the structures, with the middle of a smooth cutoff at 330 eV in the searches and then at 540 eV. HSE06, DD-PBE0 and HISS are single points at those structures, at 510 eV. DD-PBE0 has 1/ε∞ = 0.288 of exact exchange, by the film's calculated ε∞, and HISS is a double range-separated hybrid. An even number of electrons was relaxed without spin, and then tested for a lower magnetic state in r²SCAN, but not in the hybrids. \"HSE06, relaxed\" is no single point, but has each structure converged again in HSE06. At each charge DFT relaxed starting structures about the site. Where a first round of those gave a form of the wanted sort, with an even number of electrons, a learned potential proposed more. The lowest form of that sort was taken, which needn't be the lowest in the cell. Where hops were searched, it then settled, step by step, into any lower minimum that it reaches with its charge kept, either over less than 0.2 eV or, if that minimum is no hop away, by a way no higher than its lowest hop. The film wasn't annealed about it. Only the neutral molecule was searched, whole or split into two hydroxyls. For those, each H in turn was also tried on every O within 6 Å of the chosen one, so they needn't be neighbours. The first starts lay within about 3.5 Å of the chosen O, and were followed wherever they relaxed to. No dispersion correction was added, which would lower a molecule's energy in the film. Its turning and rattling are treated as harmonic vibrations, which is crude in a wide void. A formation energy counts from the free molecule at rest. The edges are from a 2×2×2 mesh through Γ. Electrons that spread over more than a quarter of the atoms are the band's, and give no value. Atoms' charges and spins, lengths and harmonic wavenumbers are r²SCAN's, the last with all but the defect's own atoms held. A free energy adds the ideal gases, those atoms' modes and an O₂'s spin states, less the chosen O's three modes for each O of the film that those atoms include or replace, and no other change in the film's vibrations or edges. To see whether the glass itself had relaxed, each of r²SCAN's forms was undone and relaxed, which can miss a gain. A form one hop away wasn't, and may include one. It's the end of a hop that was recorded, and others may end lower. In, Ga and Zn count as bonded to O, F or N within 2.65, 2.35 and 2.5 Å, and to Cl within 0.35 more. Two anions are bonded within 2.1 Å, or 2.3 with Cl. A metal's count of O leaves out an added O₂. Its bond to O is broken or made if it passes that length by 0.15 Å on both sides. Coordinates are in Å from the middle of the defect's anions, or from the O that has most of a lone hole, as are a form's distances to the chosen site and to other forms. The film's change leaves out any atom that is added or taken out, with its bonds.", "film's_making": "The film is modelled by 8 cubic, periodic and stoichiometric cells of 154 atoms, with no surface and no hydrogen of their own. A learned potential cooled each from a melt, at 10 K/ps from 1,900 to 700 K, at no pressure. r²SCAN relaxed the cells to zero pressure, though a cube keeps a shear stress of about 1 GPa, and aged them: it put a vacancy (neutral, and +2) or a proton at each O, or a hydride beside each metal atom, relaxed, undid that and relaxed again, and kept any form that was over 0.04 eV lower with no O–O or metal–metal bond. A wider search can still find lower ones. A sputtered or ALD film isn't made so, and its structure may differ.", "known_errors": "At 30 sites of ten such defects in three compositions, r²SCAN's search was repeated with up to twice the starts and other random shakes. Of their 55 forms, 51 kept their energy within 0.05 eV. The other four differed by 0.3 to 0.5 eV (20 to 35% of r²SCAN's mean gap), two each way, so a search can miss a lower form. In cells four times as large, relaxed again in r²SCAN at the lower cutoff and with no new search, 55 formation energies moved by 0.13 eV, and 39 levels by 0.12 (root mean squares; both about 9% of that gap). Those of charged added O, of two holes and of two trapped electrons moved by up to 0.5. At the same structures, 16 r²SCAN levels differed in VASP by 0.04 eV, and 47 formation energies by 0.08 (root mean squares; 3 and 6% of that gap).", "lab_check": "No energy or level of this defect in an amorphous film was compared with a measurement, so those and their trends with composition are unchecked. In crystals, the enthalpies of making Zn(OH)₂, GaOOH and In(OH)₃ from their metals' oxides and water vapour were compared with measured ones, at 298 K and with r²SCAN's harmonic modes. HSE06's were 20% off (0.14 eV for each H₂O; a root mean square), within our bar of 0.2 eV, DD-PBE0's 19%, HISS's 18% and r²SCAN's 6%. HSE06's changes between metals were off by 97% of the measured changes (0.2 eV), which misses our bar of 50%, mostly as it binds GaOOH's water too weakly. The other hybrids' were about as far off, and r²SCAN's by 25%.", "cell": {"atoms": "In7 Ga21 Zn42 O84", "side_Å": 12.48, "film's_density_g/cm³": 5.44}, "site": "cell 8, site 103, an O that was chosen beside its cell's widest void", "cell's_gap_eV": {"r²SCAN": 1.4, "HSE06": 2.58, "DD-PBE0": 3.66, "HISS": 3.5, "HSE06, relaxed": 2.62}, "charges": [{"charge": "0", "starting_structures": "171", "it_is": "two hydroxyls", "its_anions": [{"atom": "O", "its_metals_(and_how_many_O_each_has)": "Zn at 2.01 Å (5 O), Zn at 2.22 Å (4 O), In at 2.28 Å (6 O)", "Bader_charge_e": -1.29}, {"atom": "O", "its_metals_(and_how_many_O_each_has)": "Ga at 2.06 Å (5 O), In at 2.17 Å (6 O), In at 2.20 Å (6 O)", "Bader_charge_e": -1.33}], "hydrogen": [{"nearest_O_Å": 1.012, "next_O_Å": 1.47, "between_those_O_Å": 2.48, "nearest_O's_metals": "Ga at 2.06 Å (5 O), In at 2.17 Å (6 O), In at 2.20 Å (6 O)", "other_H_Å": 5.048, "Bader_charge_e": 0.63}, {"nearest_O_Å": 0.988, "next_O_Å": 1.82, "between_those_O_Å": 2.8, "nearest_O's_metals": "Zn at 2.01 Å (5 O), Zn at 2.22 Å (4 O), In at 2.28 Å (6 O)", "other_H_Å": 5.048, "Bader_charge_e": 0.61}], "from_the_chosen_site_Å": 3.32, "film's_change": {"furthest_move": "O by 0.67 Å", "move_over_0.5_Å": "2 O", "bonds_broken": "1 Zn–O", "bonds_made": "2 Zn–O"}, "atoms_within_3.5_Å_xyz": "Ga 0.83 0.52 -0.21; O -0.67 -0.51 -0.72; O 0.80 -0.36 1.40; Zn -0.78 -1.44 1.08; H 0.26 -1.85 -1.52; O 0.75 2.33 0.03; Ga -2.29 0.36 -0.97; O 2.27 0.44 -1.26; H -0.19 2.40 1.17; O -2.96 0.63 0.69; O -1.85 1.89 -1.88; O 0.90 -2.52 -1.87; O -0.90 2.52 1.87; Zn -0.71 3.14 -0.92; Ga 2.31 -0.67 2.34; O -0.23 -3.25 0.96; O -1.55 -1.14 2.84", "its_own_atoms'_wavenumbers_cm⁻¹": [3297, 2709, 1175, 1101, 1084, 959, 511, 421, 403, 368, 305, 266], "formation_energy_eV": {"r²SCAN": -1.05, "HSE06": -0.73, "DD-PBE0": -0.77, "HISS": -0.85, "HSE06, relaxed": -0.73}, "to_add_for_a_free_energy_eV": {"against": "0.01 bar of H₂O", "100 °C": 0.85}, "lowest_form_of_the_other_sort": {"it_is": "a whole molecule", "its_anions": [{"atom": "O", "its_metals_(and_how_many_O_each_has)": "Ga at 2.29 Å (6 O)", "Bader_charge_e": -1.31}], "hydrogen": [{"nearest_O_Å": 0.991, "next_O_Å": 1.7, "between_those_O_Å": 2.69, "nearest_O's_metals": "Ga at 2.29 Å (6 O)", "other_H_Å": 1.604, "Bader_charge_e": 0.61}, {"nearest_O_Å": 1.03, "next_O_Å": 1.5, "between_those_O_Å": 2.52, "nearest_O's_metals": "Ga at 2.29 Å (6 O)", "other_H_Å": 1.604, "Bader_charge_e": 0.64}], "from_the_chosen_site_Å": 3.46, "film's_change": {"furthest_move": "O by 0.68 Å", "move_over_0.5_Å": "3 O", "bonds_broken": "1 Zn–O", "bonds_made": "3 Zn–O"}, "its_own_atoms'_wavenumbers_cm⁻¹": [3170, 2480, 1641, 1112, 940, 821, 350, 254, 191], "formation_energy_eV": {"r²SCAN": -0.52, "HSE06": -0.15, "DD-PBE0": -0.18, "HISS": -0.16, "HSE06, relaxed": -0.15}, "to_add_for_a_free_energy_eV": {"against": "0.01 bar of H₂O", "100 °C": 0.83}}}], "two_hydroxyls_over_the_whole_molecule_eV": {"r²SCAN": -0.53, "HSE06": -0.58, "DD-PBE0": -0.6, "HISS": -0.69, "HSE06, relaxed": -0.58}, "note_on_the_runs": "A run of rough relaxations has up to four, with the time of all and the steps of the longest.", "run_times": ["rough r²SCAN relaxations of a search, in our DFT code, 46 runs (154 to 157 atoms): 175 to 1,098 s each on 4 vCPUs (AMD EPYC, Intel Xeon).", "relaxations with a learned potential, and not DFT (157 atoms): 6 s on one shared H100.", "r²SCAN relaxation and single point, in our DFT code, 2 runs (157 atoms): 200 to 373 s each on 8 vCPUs (AMD EPYC, Intel Xeon).", "single points in HSE06, DD-PBE0, HISS, with the search for lower states, in our DFT code, 2 runs (157 atoms): 43 to 83 s each on one H100.", "HSE06 relaxation and single point, in our DFT code, 2 runs (157 atoms): 25 to 27 s each on one H100.", "r²SCAN force constants by finite differences, in our DFT code, 3 runs (154 to 157 atoms): 141 to 1,198 s each on 8 vCPUs (AMD EPYC, Intel Xeon).", "the molecule H₂O in each method, with its modes, in our DFT code (3 atoms): 207 s on 8 vCPUs (AMD EPYC 9755).", "rough r²SCAN relaxations of a search, in our DFT code (154 atoms): 61 s on 8 vCPUs (AMD EPYC).", "r²SCAN relaxation and single point, in our DFT code (154 atoms): 11 s on one H200.", "single points in HSE06, DD-PBE0, HISS, with the search for lower states, in our DFT code (154 atoms): 34 s on one H200.", "HSE06 relaxation and single point, in our DFT code (154 atoms): 21 s on one H200.", "single points in r²SCAN, HSE06, DD-PBE0, HISS, with the search for lower states, in our DFT code (154 atoms): 93 s on one H200.", "single points in HSE06, with the search for lower states, in our DFT code (154 atoms): 31 s on one H200."]}